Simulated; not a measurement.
{"formula": "MnFe3Si8", "space_group": "P4/mmm", "property": "relaxed structure and formation energy", "method": {"name": "r²SCAN", "program": "dft", "known_error": "On magnetic metals in our tests, it missed measured formation enthalpies by 0.08 eV per atom and volumes by 2% on average. Its competing phases and elements may have used one too. Put on one zero, their energies agreed within 0.13 meV per atom in nine of ten, but about one magnetic run in fifty ended in another state."}, "notes": ["A learned potential took the relaxation's first steps, and DFT finished it. No distortion of lower symmetry was looked for, except any that an order of spins or orbitals brings, so the crystal may be unstable against one.", "The hull is built from a list of measured and predicted phases of these elements, in the same method. Most of those were relaxed by a learned potential and then loosely by DFT, which in a few left the potential's cell as it was.", "In our tests the cohesive energies of 22 transition metals missed by 0.4 eV per atom on average, and a compound carries its elements' errors in proportion.", "The states at the Fermi level are averaged over about 0.1 eV.", "A label such as Fe1 counts that element's sites, in the structure's order.", "The formation energy is relative to antiferromagnetic δ-Mn (lower in r²SCAN than its usual form), ferromagnetic bcc Fe and diamond Si.", "Our list of phases has no other structure of this formula, so none was compared.", "The relaxed crystal is itself among the listed phases, one from the Materials Project.", "r²SCAN puts the magnetic metals Cr, Fe and Co too low in energy beside many of their compounds, so one that has been made can seem unstable, most of all where that element is among its competing phases. In our tests, the formation energies of CoSb, Co₂P, Zr₂Co, HfCo₂, FeGe, FeSi and Cr₃Si lay about 0.1 to 0.2 eV per atom above measured ones, but those of Pt's alloys with Cr or Fe (CrPt₃, FePt, FePt₃ and Fe₃Pt) lay about as far below.", "r²SCAN can give a metal moments that are too large, or that the real one lacks, and can choose the wrong order."], "caution": "Some of these results are doubtful; see the notes after them.", "structure": {"cell": {"a": 2.699, "c": 20.408}, "sites": [["Mn", "1a", 0, 0, 0], ["Fe", "1b", 0, 0, 0.5], ["Fe", "2g", 0, 0, 0.2508], ["Si", "2h", 0.5, 0.5, 0.0681], ["Si", "2h", 0.5, 0.5, 0.1831], ["Si", "2h", 0.5, 0.5, 0.318], ["Si", "2h", 0.5, 0.5, 0.4326]], "relaxed_in": "r²SCAN", "before_relaxation": {"source": "a calculated one from the Materials Project", "space_group": "P4/mmm", "cell": {"a": 2.713, "c": 20.591}, "sites": [["Mn", "1a", 0, 0, 0], ["Fe", "1b", 0, 0, 0.5], ["Fe", "2g", 0, 0, 0.2506], ["Si", "2h", 0.5, 0.5, 0.0677], ["Si", "2h", 0.5, 0.5, 0.1817], ["Si", "2h", 0.5, 0.5, 0.3182], ["Si", "2h", 0.5, 0.5, 0.4318]]}}, "values": {"formation_energy_eV_per_atom": -0.205, "energy_above_hull_meV_per_atom": 67, "cohesive_energy_eV_per_atom": 4.75, "band_gap_eV": 0.0, "states_at_fermi_level_per_eV_per_atom": 0.33, "unenhanced_sommerfeld_coefficient_mJ_per_K2_per_mol_of_atoms": 0.79, "density_g_per_cm3": 4.99, "volume_Å3_per_atom": 12.39, "magnetic_order": "ferromagnetic", "kind_of_order_is_decided_in_this_method": false, "net_moment_μB_per_formula_unit": 1.2, "dimensions_of_bonding": 3, "is_polar": false, "nearest_neighbours_Å": {"Si–Si": 2.34, "Fe–Si": 2.35, "Mn–Si": 2.36}, "neighbours": {"Mn": "8 Si at 2.36 Å and 4 Mn at 2.70 Å [distorted cuboctahedron]", "Fe1 and Fe2": "8 Si at 2.35 to 2.36 Å and 4 Fe at 2.70 Å [distorted cuboctahedron]", "Si1": "6 Si (1 at 2.35, 4 at 2.70 and 1 at 2.78 Å) and 4 Mn at 2.36 Å", "Si2, Si3 and Si4": "6 Si (1 at 2.34 to 2.35 and 5 at 2.70 to 2.75 Å) and 4 Fe at 2.35 to 2.36 Å"}, "lowest_mixture_of_other_formulas": [{"formula": "FeSi2", "space_group": "Cmce", "share_of_atoms": 0.75, "formation_energy_eV_per_atom": -0.284, "structure_is_from": "the Materials Project"}, {"formula": "Mn4Si7", "space_group": "C2/m", "share_of_atoms": 0.229, "formation_energy_eV_per_atom": -0.258, "structure_is_from": "our own calculations"}, {"formula": "Si", "share_of_atoms": 0.021}], "energy_above_that_mixture_meV_per_atom": 67}, "notes_on_the_results": {"notes": ["The magnetic order is undecided, since the lowest states are too close to rank with confidence."]}, "run_times": {"relaxation_and_ground_state": ["The learned potential PET-OMat, first guess at the structure, which DFT may not use (12 atoms): 9 s on 4 vCPUs (AMD EPYC).", "r²SCAN single point, 12 runs (12 atoms): from 9 s (288 k-points, light settings) to 58 s (288 k-points, spin-polarised, light settings) on 4 vCPUs (AMD EPYC), summing to 4.9 min.", "r²SCAN single point, 19 runs (spin-polarised): from 9 s (24 atoms, 128 k-points, light settings) to 1.8 min (48 atoms, 200 k-points) on 16 vCPUs (AMD EPYC), summing to 9.8 min.", "r²SCAN relaxation, 10 runs: from 9 s (12 atoms, 242 k-points, 5 steps) to 75 s (48 atoms, 64 k-points, spin-polarised, 5 steps) on 16 vCPUs (AMD EPYC), summing to 6.0 min.", "r²SCAN single point, 4 runs (24 atoms, 144 k-points, spin-polarised, light settings): 56 s to 3.6 min each on 16 vCPUs (AMD EPYC), summing to 7.8 min.", "r²SCAN relaxation, with its SCF unconverged (24 atoms, 128 k-points, spin-polarised): 2.9 min on 16 vCPUs (AMD EPYC).", "r²SCAN relaxation (24 atoms, 128 k-points, spin-polarised, 4 steps): 5.2 min on 16 vCPUs (AMD EPYC).", "r²SCAN single point with band energies (12 atoms, 676 k-points, bands at 167 k-points, spin-polarised): 23 s on 16 vCPUs (AMD EPYC).", "Together these used 8.9 vCPU-hours."]}}